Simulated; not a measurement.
{"formula": "Ba3P2Se8", "space_group": "P2_1/c", "property": "point defect", "of": {"defect": "Mn on Ba's site", "site": ["Ba", "4e", 0.4231, 0.516, 0.3271]}, "method": {"name": "HSE06 supercell at one k-point, with the atoms held where r²SCAN+rVV10 left them after a search in PBEsol, and corrected for its size", "program": "VASP 6.6.1, with our DFT code for the band gap and the permittivities, and pydefect 0.10.1 for the correction", "known_error": "Twelve levels of V to Ni in five semiconductors, none an oxide or halide, lay 0.2 eV too near the valence band on average and up to 0.75."}, "notes": ["Charges from +3 to −1 were calculated, in a supercell of 104 atoms whose images lie 13.8 Å apart. There, at one mean-value k-point, away from Γ, VASP relaxed 35 defect structures with PBEsol, and then, with r²SCAN+rVV10, the best at each charge that the defect held. A relaxation stops, often at its first step in the second functional, once it is predicted to gain under 4 meV more in the first or 8 meV in the second, and that gain is counted. One that runs out of steps may have up to 50 meV left. The size correction (after Kumagai and Oba) uses a static permittivity of 11.2 to 13.6 by axis. Of three sites it is on the one that is lowest at a charge of +3, by 0.01 and 0.77 eV in PBEsol. Its other charges were started only there, and on another site its levels may differ.", "VASP then ran HSE06 on five of the defect's structures and on the perfect cell, with the atoms held. Those are the states that were stable in r²SCAN or might become so, with any other spin that lay lowest in PBEsol but that neither of the two could hold, and the hybrid hasn't tested any other charge. The valence-band top is the perfect cell's highest level, moved by r²SCAN's step from its k-point to the true top, and the gap of 2.0 eV is HSE06's by our DFT code.", "Where Mn has a partly filled d or f shell, its levels are less sure, since its structures and spins come from semilocal functionals, and a hybrid too can misplace such a shell.", "Only the nearest neighbours are listed, so longer bonds may be left out.", "The remaining notes are on the crystal's structure and ground state.", "The gap in r²SCAN+rVV10 is typically 20 to 30% too narrow, by our tests."], "caution": "The crystal's structure or ground state is in some doubt; see the notes after the results.", "structure": {"cell": {"a": 18.019, "b": 6.888, "c": 12.241, "beta": 89.69}, "sites": [["Ba", "4e", 0.0783, 0.0083, 0.1478], ["Ba", "4e", 0.2545, 0.0682, 0.4719], ["Ba", "4e", 0.4231, 0.516, 0.3271], ["P", "4e", 0.1389, 0.5459, 0.3326], ["P", "4e", 0.3619, 0.0206, 0.1673], ["Se", "4e", 0.0695, 0.716, 0.8975], ["Se", "4e", 0.0908, 0.2309, 0.8927], ["Se", "4e", 0.1248, 0.5472, 0.1537], ["Se", "4e", 0.2486, 0.5856, 0.409], ["Se", "4e", 0.2513, 0.1429, 0.2005], ["Se", "4e", 0.3781, 0.7345, 0.0913], ["Se", "4e", 0.4199, 0.0098, 0.326], ["Se", "4e", 0.421, 0.2345, 0.0646]], "relaxed_in": "r²SCAN+rVV10", "starting_structure": "a calculated one from the Materials Project"}, "values": {"host_band_gap_eV": 2.04, "stable_charges": [0], "transition_levels": []}, "ground_state": {"method": "r²SCAN+rVV10", "program": "our DFT code", "energy_above_hull_meV_per_atom": 7, "magnetic_order": "none"}, "notes_on_the_results": {"notes": ["The defect is neutral at every Fermi level, with no level found in the gap. No positive state was found to be stable in the gap (though the crossing (+1/0) lies only 0.20 eV inside the valence band). No negative state was found to be stable in the gap (though the crossing (0/−1) lies only 0.24 eV inside the conduction band).", "Counting from the valence-band top, the study from r²SCAN+rVV10's energies, in the same gap, has (+1/0) at 0.12 eV; (0/−1) at 2.01 eV.", "At a charge of 0, with five unpaired electrons and 98% of the atoms' spin on one Mn, it has 5 Se at 2.63 to 2.95 Å, where Ba had 9 Se at 3.33 to 3.75 Å and 1 P at 3.88 Å (of which 1 P is now 4.74 Å away and 4 Se are now 3.66 to 4.86 Å away), and lies 1.3 Å off the site, and 2 Se atoms have moved 0.8 to 1.0 Å towards the defect's site.", "The remaining notes are on the crystal's structure and ground state.", "Learned potentials relaxed some other structures of this formula and put them higher, and DFT didn't calculate them, so one may still be lower."]}, "run_times": {"this_property": ["Our DFT code, r²SCAN single point, 2 runs (52 atoms): 12 s (8 k-points) and 31 s (30 k-points) on 16 vCPUs (AMD EPYC).", "Our DFT code, r²SCAN single point with band energies, 3 runs (52 atoms): from 19 s (8 k-points, bands at 5 k-points) to 51 s (8 k-points, bands at 32 k-points) on 16 vCPUs (AMD EPYC), summing to 1.7 min.", "Our DFT code, HSE06 single point (52 atoms, 4 k-points): 7.3 min on 32 vCPUs (AMD EPYC).", "Our DFT code, r²SCAN DFPT Γ-point phonons, permittivity and Born charges with their ground state (52 atoms, 12 k-points, further k-points of its own for the field's response): 15 min on 16 vCPUs (AMD EPYC).", "pydefect, finite-size charge corrections, 39 runs: 2 to 3 s each on 4 vCPUs, summing to 89 s.", "Its runs, timed or not, include those on the perfect crystal, and the semilocal search for the defect's structures."]}}